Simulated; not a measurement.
{"formula": "BiFeO3", "space_group": "R3c", "property": "phonon spectrum", "method": {"name": "harmonic phonons by finite displacements in r²SCAN+U", "program": "The DFT code for the forces and phonopy 4.13 for the interpolation, with our own scripts for the force constants and sums", "known_error": "In our tests of r²SCAN on magnetic insulators, mostly with a U, the highest optical frequency at Γ, without any longitudinal shift, was typically 1% from the measured one and at worst 35% (17 crystals), and the entropy, which lacks the spins' part, up to 22% too low (4)."}, "notes": ["The force constants are from frozen waves at 4 distinct wavevectors, on a superlattice that is at least 11 Å across.", "The LO–TO splitting is from Born charges and ε∞ found by perturbation theory with PBEsol+U, on the crystal as relaxed in PBEsol+U, so the longitudinal modes and the highest frequency are less sure than the rest.", "The sums over the modes are given whether or not the crystal survives to each temperature, and leave out anharmonicity, thermal expansion and the spins' part.", "An instability between the calculated wavevectors could be missed, as could a weak one to a uniform strain.", "The Debye temperature is that of a Debye spectrum with the same mean frequency, and can lie far from the usual one, which rests on the sound waves.", "The dispersion's lines are in the reciprocal axes of the conventional cell, and run from Γ up to the wave that doubles the primitive cell. A point with * is interpolated, which is least sure for the lowest branches, and can make a real mode imaginary. At ζ = 0 the longitudinal modes have their shift for that direction.", "Wavevectors q are in the reciprocal axes of the conventional cell.", "The vibrations are calculated without spin–orbit coupling, which can shift them with such heavy atoms.", "The remaining notes are on the crystal's structure and ground state.", "In our tests on oxides, the gap in r²SCAN with a U missed measured ones by 0.5 eV on average, and was about as often too wide as too narrow.", "r²SCAN+U can choose the wrong magnetic order, or give one to a crystal that really has none."], "structure": {"cell": {"a": 5.586, "c": 13.906}, "sites": [["Bi", "6a", 0, 0, 0], ["Fe", "6a", 0, 0, 0.2207], ["O", "18b", 0.1094, 0.352, 0.2854]], "relaxed_in": "r²SCAN+U (U = 2.5 eV on Fe)", "starting_structure": "a measured one from the Crystallography Open Database"}, "values": {"has_imaginary_modes": false, "highest_frequency_cm-1": 654, "optical_frequencies_at_gamma_cm-1": [80, 80, 112, 137, 137, 157, 234, 247, 247, 266, 266, 273, 277, 277, 304, 307, 348, 348, 374, 374, 435, 435, 472, 510, 510, 536, 654], "frequencies_at_zone_boundary_cm-1": {"q = (1/2, 0, 1/2)": [54, 54, 75, 75, 86, 86, 162, 162, 190, 190, 247, 247, 263, 263, 288, 288, 300, 300, 341, 341, 386, 386, 437, 437, 474, 474, 513, 513, 632, 632], "q = (0, 1/2, 1)": [55, 57, 72, 74, 94, 109, 150, 159, 173, 198, 224, 234, 253, 254, 285, 291, 302, 308, 355, 370, 378, 383, 437, 470, 484, 490, 513, 527, 583, 624], "q = (0, 0, 3/2)": [61, 61, 61, 61, 98, 98, 200, 200, 200, 200, 227, 227, 265, 265, 272, 272, 272, 272, 377, 377, 377, 377, 468, 468, 468, 468, 498, 498, 628, 628]}, "dispersion_cm-1": {"(ζ, 0, 0)": {"ζ = 0": [0, 0, 0, 80, 86, 112, 137, 157, 174, 234, 247, 250, 266, 273, 276, 277, 304, 307, 346, 348, 367, 374, 418, 435, 456, 472, 510, 536, 582, 654], "ζ = 3/4*": [42, 67, 72, 75, 95, 96, 164, 179, 206, 216, 223, 238, 239, 262, 274, 284, 291, 304, 351, 362, 375, 384, 445, 451, 472, 492, 505, 515, 604, 637], "ζ = 3/2": [55, 57, 72, 74, 94, 109, 150, 159, 173, 198, 224, 234, 253, 254, 285, 291, 302, 308, 355, 370, 378, 383, 437, 470, 484, 490, 513, 527, 583, 624]}, "(ζ, ζ, 0)": {"ζ = 0": [0, 0, 0, 80, 86, 112, 137, 157, 174, 234, 247, 250, 266, 273, 276, 277, 304, 307, 346, 348, 367, 374, 418, 435, 456, 472, 510, 536, 582, 654], "ζ = 1/3*": [58, 65, 71, 83, 85, 92, 163, 183, 189, 199, 217, 230, 252, 270, 283, 296, 301, 322, 346, 358, 365, 386, 429, 436, 483, 500, 510, 520, 619, 619], "ζ = 1/2": [55, 57, 72, 74, 94, 109, 150, 159, 173, 198, 224, 234, 253, 254, 285, 291, 302, 308, 355, 370, 378, 383, 437, 470, 484, 490, 513, 527, 583, 624]}, "(0, 0, ζ)": {"ζ = 0": [0, 0, 0, 80, 80, 112, 137, 137, 180, 243, 247, 247, 266, 266, 273, 277, 277, 304, 348, 348, 374, 374, 435, 435, 472, 478, 510, 510, 569, 654], "ζ = 3/4*": [35, 35, 77, 77, 77, 106, 157, 157, 190, 234, 234, 247, 258, 266, 266, 279, 279, 292, 353, 353, 383, 383, 443, 443, 485, 488, 497, 497, 590, 650], "ζ = 3/2": [61, 61, 61, 61, 98, 98, 200, 200, 200, 200, 227, 227, 265, 265, 272, 272, 272, 272, 377, 377, 377, 377, 468, 468, 468, 468, 498, 498, 628, 628]}}, "density_of_states": {"bin_width_cm-1": 40, "percent_of_modes": [1, 12, 7, 2, 8, 8, 10, 11, 6, 8, 4, 5, 9, 2, 1, 4, 1]}, "mean_frequency_cm-1": 297, "mean_frequency_by_element_cm-1": {"Bi": 97, "Fe": 248, "O": 380}, "debye_temperature_of_the_mean_frequency_K": 569, "widest_gap_cm-1": 33, "branch_groups": [{"branches": 6, "range_cm-1": [0, 112], "kinetic_energy_percent": {"Bi": 86}}, {"branches": 16, "range_cm-1": [137, 394], "kinetic_energy_percent": {"O": 63, "Fe": 32}}, {"branches": 6, "range_cm-1": [418, 536], "kinetic_energy_percent": {"O": 94}}, {"branches": 2, "range_cm-1": [569, 654], "kinetic_energy_percent": {"O": 95}}], "zero_point_energy_meV_per_atom": 55.2, "vibrational_free_energy_meV_per_atom": {"50 K": 55, "100 K": 52, "200 K": 40, "298 K": 20, "600 K": -81, "1000 K": -271}, "vibrational_entropy_J_per_K_mol_atoms": {"50 K": 2.4, "100 K": 6.9, "200 K": 16.1, "298 K": 23.6, "600 K": 39.3, "1000 K": 51.6}, "isochoric_heat_capacity_J_per_K_mol_atoms": {"50 K": 4.2, "100 K": 9.4, "200 K": 17.0, "298 K": 20.5, "600 K": 23.7, "1000 K": 24.5}, "isochoric_specific_heat_at_298_K_J_per_g_K": 0.328, "mean_on_site_force_constant_N_per_m": {"Bi": 173, "Fe": 234, "O": 153}, "rms_displacement_along_one_axis_at_298_K_Å": {"Bi": 0.085, "Fe": 0.074, "O": 0.09}, "rms_displacement_along_one_axis_at_0_K_Å": {"Bi": 0.033, "Fe": 0.039, "O": 0.058}, "rms_displacement_by_axis_at_298_K_Å": {"Bi": {"c": 0.078, "perpendicular to c": 0.088}, "Fe": {"c": 0.076, "perpendicular to c": 0.073}, "O": {"c": 0.089, "perpendicular to c": 0.09}}}, "measured": ["Measured: highest zone-centre phonon 598.84 cm⁻¹ (R3c, E mode, highest Raman-active mode).", "Measured: highest zone-centre phonon 525 cm⁻¹ (rhombohedral R3c, bulk sample, E mode, Raman spectroscopy)."], "ground_state": {"method": "r²SCAN+U", "program": "dft", "energy_above_hull_meV_per_atom": 4, "magnetic_order": "antiferromagnetic"}, "notes_on_the_results": {"notes": ["The optical frequencies at Γ are without the shift of the longitudinal modes, which takes none above the highest.", "The zone's boundary is listed only where a wave doubles the cell. The softest mode there has 76% of its kinetic energy on Bi, 13% on O and 10% on Fe.", "The forces are those of its calculated antiferromagnetic order at 0 K."]}, "run_times": {"this_property": ["r²SCAN+U single point (10 atoms, 128 k-points, spin-polarised): 31 s on 4 vCPUs (AMD EPYC).", "r²SCAN+U single point, 45 runs (spin-polarised): from 17 s (10 atoms, 128 k-points) to 94 s (20 atoms, 64 k-points) on 16 vCPUs, summing to 28 min.", "PBEsol+U single point, 2 runs (10 atoms, spin-polarised): 5 s (4×4×4 k-mesh) and 19 s (7×7×7 k-mesh) on 4 vCPUs (AMD EPYC).", "PBEsol+U relaxation (10 atoms, 4×4×4 k-mesh, spin-polarised, 8 steps): 42 s on 4 vCPUs (AMD EPYC).", "PBEsol+U single point with band energies, 3 runs (10 atoms, 7×7×7 k-mesh, spin-polarised): from 11 s (bands at 91 k-points) to 16 s (bands at 117 k-points) on 16 vCPUs (AMD EPYC), summing to 38 s.", "PBEsol+U single point with band energies (10 atoms, 7×7×7 k-mesh, bands at 19 k-points, spin-polarised): 25 s on 4 vCPUs (AMD EPYC).", "PBEsol+U DFPT permittivity and Born charges with their ground state (10 atoms, 5×5×5 k-mesh, 6×6×6 k-mesh for the field's response in a reduced basis, spin-polarised): 2.0 min on 16 vCPUs (AMD EPYC).", "phonopy, phonon spectrum and thermal properties from given force constants (10 atoms): 3 s on 4 vCPUs (Intel Xeon).", "phonopy, phonon density of states from given force constants (10 atoms): 3 s on 4 vCPUs (Intel Xeon).", "phonopy, phonon dispersion from given force constants (10 atoms): 1 s on 4 vCPUs (Intel Xeon).", "Together these used 8.2 vCPU-hours."]}}